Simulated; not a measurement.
{"formula": "Rb2Y2US6", "space_group": "C2/m", "property": "magnetic ordering temperature, exchange couplings and magnons", "method": {"name": "r²SCAN linear response, with a classical Monte Carlo", "program": "The DFT code and UppASD 6.0.2", "known_error": "Our tests had too few crystals with such spins to give its error."}, "notes": ["These values belong to the calculated collinear order, which may well not be the real one, and another order would have others.", "The spins are turned slightly, with all the electrons free to relax, and the energy is mapped on E = −Σ J e·e over pairs of unit vectors, so a positive J favours parallel spins.", "The response is on a k-mesh of 60 points, with 232 empty bands and a smearing of 0.05 eV.", "The Curie–Weiss temperature is much rougher than an ordering temperature, and can have the wrong sign where couplings compete.", "With the same couplings, quantum spins S would have mean-field and Curie–Weiss temperatures (S + 1)/S times as large as these classical ones.", "The remaining notes are on the crystal's structure and ground state.", "A partly filled 5f shell has several states in r²SCAN, and a calculation can end in one that is up to 0.1 eV per atom above the lowest, with another gap and another ranking of the magnetic orders.", "The ground state's moments on uranium are the spins alone, without the orbital moments that spin–orbit coupling brings. The real moments on uranium, and their order, may be quite different, or they may vanish.", "r²SCAN puts the filled 5f levels of uranium too high and the empty ones too low, so the real gap may be much wider than r²SCAN's.", "With spin–orbit coupling a gap in r²SCAN+rVV10 is usually too narrow, so it needn't be nearer the real one than the gap without.", "r²SCAN+rVV10 can choose the wrong magnetic order, or give one to a crystal that really has none."], "caution": "Some of these results are doubtful; see the notes after them.", "structure": {"cell": {"a": 6.949, "b": 12.067, "c": 8.085, "beta": 106.91}, "sites": [["Rb", "4g", 0, 0.1683, 0], ["Y", "4h", 0, 0.3335, 0.5], ["U", "2c", 0, 0, 0.5], ["S", "4i", 0.265, 0, 0.3114], ["S", "8j", 0.228, 0.166, 0.689]], "relaxed_in": "r²SCAN+rVV10", "starting_structure": "a calculated one from the Alexandria database"}, "values": {"neel_temperature_K": null}, "ground_state": {"method": "r²SCAN+rVV10", "program": "dft", "energy_above_hull_meV_per_atom": 7, "magnetic_order": "antiferromagnetic"}, "notes_on_the_results": {"notes": ["Because of the f moments of U, none of the figures below is given as a value.", "In this calculation it is an insulator. Its spins are U 2.00 μB, with what they induce around them. Spin–orbit coupling is left out, and the functional describes the f moments of U badly, so what follows may be far from the truth.", "The chief couplings in meV, each with the first atom's number of such neighbours and how their spins lie: U–U −0.33 (2 at 6.96 Å, opposed), +0.09 (4 at 6.96 Å, half opposed), +0.01 (2 at 8.09 Å, parallel).", "All of one atom's couplings add up to: U +0.72 meV. In such a sum each counts as positive where it favours this order. The model fades them out between 7 and 14 Å, and each sum is of the faded ones, though the chief couplings are given whole. Pairs that the crystal's symmetry relates have different couplings in this order, which no Heisenberg model on a rigid lattice would give. One cause may be that the order strains the cell, so that the pairs' lengths differ from those listed by up to 0.02 Å. The couplings are therefore averaged for all but the magnons, and then add up to: U −0.14 meV. In the model, parallel spins lie 0.07 meV per spin above this order, with the structure held.", "Cooled in UppASD, the model ends in another collinear order, 0.39 meV per spin below this order. In that state the U–U pairs at 6.96 Å that are parallel in this order have a mean cosine of −1.00, and the U–U pairs at 6.96 Å that are opposed in this order have a mean cosine of 0.00.", "In a classical Monte Carlo (UppASD) the cooled state orders at 1.6 K, against 2.5 K in mean field. That state isn't the collinear order that was calculated. Couplings from small turns may not hold so far from the calculated order, so they suggest only that turning some spins would lower it. In one direction its order has next to no stiffness, since its layers or chains are hardly coupled or since couplings cancel, and a lone layer or chain of such spins never quite orders. So the Monte Carlo's figure is only an estimate: the temperature at which the order spreads across the finite sample that was simulated, or across one of its layers. Whether and where the real crystal orders would depend on its anisotropy and on quantum fluctuations, which are left out. The Curie–Weiss temperature is −1.1 K for these classical spins.", "In our tests this response put near neighbours' couplings up to about 4 meV too far in favour of the order that it started from. With couplings as weak as these, that can decide whether the order is stable, and raise its temperature and its magnons' energies and speeds.", "The remaining notes are on the crystal's structure and ground state.", "In its magnetic order, a distortion strains the crystal by up to 0.3%, which is averaged out in the structure that is given."]}, "run_times": {"this_property": ["r²SCAN single point (22 atoms, 24 k-points, spin-polarised, light settings): 20 s on 16 vCPUs (Intel Xeon).", "r²SCAN single point with exchange couplings (22 atoms, 60 k-points, spin-polarised): 13 min on 32 vCPUs (Intel Xeon).", "UppASD, classical Heisenberg Monte Carlo temperature scan with the model's ground state and spin waves (2 spins and 38 couplings per cell, supercells of some thousands of spins): 26 s on 16 vCPUs (Intel Xeon).", "Together these used 7.1 vCPU-hours."]}}